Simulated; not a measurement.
{"formula": "Sr3Pr2UP6", "space_group": "C2/m", "property": "relaxed structure and formation energy", "method": {"name": "r²SCAN+rVV10", "program": "our DFT code", "known_error": "On compounds of Pa to Cm in our tests, with or without rVV10, it missed over 50 measured formation enthalpies by 0.07 to 0.08 eV per atom and 147 volumes by 2.2% on average. Its competing phases and elements may have used any of our builds. Put on one zero, their energies agreed within 0.13 meV per atom in nine of ten, but about one magnetic run in fifty ended in another state."}, "notes": ["A learned potential took the relaxation's first steps, and DFT finished it. No distortion of lower symmetry was looked for, except any that an order of spins or orbitals brings, so the crystal may be unstable against one.", "The values with spin–orbit coupling rest on a further run, with no atom moved. All the others leave it out. With Pa to Cm we haven't tested the coupling's effect on the formation energy against measurement, and it can differ much between functionals and between programs.", "The hull is built from a list of measured and predicted phases of these elements, in the same method. Most of those were relaxed by a learned potential and then loosely by DFT, which in a few left the potential's cell as it was.", "A label such as Sr1 counts that element's sites, in the structure's order.", "Our list of phases has no other structure of this formula, so none was compared.", "Pr is calculated as trivalent, with its 4f electrons held in the core, so their moment and levels are left out. Its PAW file is pslibrary's, regenerated with an added f projector that was set by agreement with VASP.", "Holding 4f in the core leaves false steps in formation energy from one lanthanide to the next. The energy above the hull mostly cancels these steps. A frozen 4f shell overstates the lanthanides' contraction. In our r²SCAN tests against measured cells, insulators' volumes were typically 2% too large with Pr or Nd and 1 to 2% too small with Dy to Tm, against 0.5% too large with Y, La or Lu.", "Uranium has no stable isotope, so this crystal is radioactive.", "In our tests on compounds of Th, Pa and U, spin–orbit coupling's change in the formation energy was up to 0.08 eV per atom more positive in VASP than in our DFT code.", "With spin–orbit coupling a gap in r²SCAN+rVV10 is usually too narrow, so it needn't be nearer the real one than the gap without.", "Its values with spin–orbit coupling are our DFT code's without it, plus the changes that VASP finds in r²SCAN, since our DFT code can't add it with our PAW files that hold 4f electrons in the core."], "caution": "Some of these results are doubtful; see the notes after them.", "structure": {"cell": {"a": 7.276, "b": 12.592, "c": 7.379, "beta": 109.28}, "sites": [["Sr", "2a", 0, 0, 0], ["Sr", "4g", 0, 0.3292, 0], ["Pr", "4h", 0, 0.166, 0.5], ["U", "2d", 0, 0.5, 0.5], ["P", "4i", 0.2679, 0, 0.7199], ["P", "8j", 0.2276, 0.3459, 0.7216]], "relaxed_in": "r²SCAN+rVV10", "before_relaxation": {"source": "a calculated one from the Alexandria database", "space_group": "C2/m", "cell": {"a": 7.303, "b": 12.645, "c": 7.403, "beta": 109.32}, "sites": [["Sr", "2a", 0, 0, 0], ["Sr", "4g", 0, 0.3295, 0], ["Pr", "4h", 0, 0.1662, 0.5], ["U", "2d", 0, 0.5, 0.5], ["P", "4i", 0.2669, 0, 0.7182], ["P", "8j", 0.2272, 0.3458, 0.7201]]}}, "values": {"formation_energy_eV_per_atom": -1.425, "energy_above_hull_meV_per_atom": 32, "band_gap_eV": 0.72, "gap_is_direct": true, "least_direct_gap_eV": 0.72, "density_g_per_cm3": 5.04, "volume_Å3_per_atom": 26.59, "magnetic_order_without_4f_moments": "none", "formation_energy_with_spin_orbit_eV_per_atom": -1.422, "band_gap_with_spin_orbit_eV": 0.61, "least_direct_gap_with_spin_orbit_eV": 0.61, "dimensions_of_bonding": 3, "is_polar": false, "nearest_neighbours_Å": {"U–P": 2.7, "Pr–P": 2.95, "Sr–P": 3.04}, "neighbours": {"Sr1": "6 P (4 at 3.04 and 2 at 3.28 Å) [SrP₆ octahedron, angles 79 to 101°]", "Sr2": "6 P (2 at 3.04, 2 at 3.07 and 2 at 3.21 Å) [SrP₆ octahedron, angles 78 to 97°]", "Pr": "6 P (2 at 2.95 and 4 at 2.96 Å) [PrP₆ octahedron, angles 80 to 96°]", "U": "6 P (2 at 2.70 and 4 at 2.72 Å) [UP₆ octahedron]", "P1": "1 U at 2.70 Å, 2 Pr at 2.95 Å and 3 Sr (2 at 3.07 and 1 at 3.28 Å)", "P2": "1 U at 2.72 Å, 2 Pr at 2.96 Å and 3 Sr (2 at 3.04 and 1 at 3.21 Å)"}, "lowest_mixture_of_other_formulas": [{"formula": "Sr2UP3", "space_group": "C2/m", "share_of_atoms": 0.5, "formation_energy_eV_per_atom": -1.316, "structure_is_from": "Alexandria"}, {"formula": "PrP", "space_group": "Fm-3m", "share_of_atoms": 0.333, "formation_energy_eV_per_atom": -1.769, "structure_is_from": "the Materials Project"}, {"formula": "SrP", "space_group": "P-62m", "share_of_atoms": 0.167, "formation_energy_eV_per_atom": -1.258, "structure_is_from": "the Materials Project"}], "energy_above_that_mixture_meV_per_atom": 32}, "notes_on_the_results": {"notes": ["Through its 6 P, each Sr shares edges with 6 Sr, 4 Pr and 2 U, and corners with 4 Pr and 2 U. Through its 6 P, Pr shares edges with 6 Sr, 3 Pr and 3 U, and corners with 6 Sr. Through its 6 P, U shares edges with 6 Sr and 6 Pr, and corners with 6 Sr.", "The formation energy is relative to fcc Sr (ferromagnetic in r²SCAN+rVV10, unlike the real metal; the moments lower that metal by about 8 meV per Sr atom), double hcp Pr, α-U and black P (measured enthalpies usually start from red P or else from white P, which lies higher).", "No moments survive from a start with parallel spins.", "The band gap is direct, at the zone-boundary point k = (0, 1, 0.5). The conduction bands are as low at a point near k = (0.65, 0, −0.33), to within 0.01 eV. Here k is in the reciprocal axes of the conventional cell.", "In VASP's r²SCAN, the gap with spin–orbit coupling is 0.62 eV, against 0.74 eV without it. Spin–orbit coupling changes the gap by at most a third, and on average narrows the direct gaps by under a third of the least one, so the bands are taken not to be inverted by it. Its band edges weren't searched for again with spin–orbit coupling, so its gap with that may be too wide.", "At its size, the gap in r²SCAN+rVV10 is typically 20 to 40% too narrow, by our tests, and can be under half the real one."]}, "run_times": {"relaxation_and_ground_state": ["The learned potential PET-OMat, first guess at the structure, which DFT may not use (12 atoms): 5 s on 4 vCPUs (AMD EPYC).", "Our DFT code, r²SCAN+rVV10 single point (12 atoms, 32 k-points, spin-polarised): 32 s on 4 vCPUs (Intel Xeon).", "Our DFT code, r²SCAN+rVV10 single point, 2 runs (12 atoms): 15 s (192 k-points) and 15 s (5×5×5 k-mesh) on 16 vCPUs (Intel Xeon).", "Our DFT code, r²SCAN+rVV10 relaxation (12 atoms, 63 k-points, 5 steps): 64 s on 16 vCPUs (Intel Xeon).", "Our DFT code, r²SCAN+rVV10 single point with band energies, 3 runs (12 atoms, 84 k-points): from 9 s (bands at 10 k-points) to 19 s (bands at 131 k-points) on 16 vCPUs (Intel Xeon), summing to 44 s."]}}